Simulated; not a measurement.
{"formula": "PtC10N2H10Cl4", "space_group": "C2/m", "property": "orbital make-up of the electronic states", "method": {"name": "r²SCAN+rVV10, with Löwdin's projections of the states", "program": "our DFT code", "known_error": "In our tests on 61 crystals, our DFT code and VASP agreed within 0.05 eV on a centre and 1 point on a share nine times in ten, but another choice of orbitals often changes a share by 10 to 60% of itself, and typically moves a centre by 0.1 eV, or by 0.3 for an early metal's d and 0.7 for a metal's p."}, "notes": ["Our DFT code projects the states on free atoms' orbitals, made orthogonal by Löwdin's method, and our own script averages over energy, so counts and shares are approximate.", "A shell's centre is the mean energy of the middle 80% of its filled states, over all its element's atoms, and its marks are the means around their 10% and 90% points. Its count includes its share of the bonds, so a formally empty shell has one too.", "Energies are from the valence-band top, and states are counted down to −12 eV. A shell may have gaps between its marks, so its centre is a mean and needn't be a level. Weight in a distant band can pull a mark far out, and the centre too.", "The shares of the highest filled and the lowest empty state are means over any states that are degenerate with them. Those within 0.3 eV can differ, since a flatter band nearby can outweigh that state.", "The rest of the states lies in shells that aren't named, such as most elements' outer s, or in no orbital, as between the atoms. Most metals' empty p shells aren't projected on, so their neighbours' counts and shares take in part of that weight.", "These states are calculated without spin–orbit coupling, which would split Pt 5d.", "The remaining notes are on the crystal's structure and ground state.", "With spin–orbit coupling a gap in r²SCAN+rVV10 is usually too narrow, so it needn't be nearer the real one than the gap without."], "caution": "Some of these results are doubtful; see the notes after them.", "values": {"filled_shells": {"N 2p": {"electrons_per_atom": 3.0, "centre_eV": -7.46, "lower_mark_eV": -10.6, "upper_mark_eV": -3.8}, "H 1s": {"electrons_per_atom": 0.6, "centre_eV": -7.28, "lower_mark_eV": -10.6, "upper_mark_eV": -4.8}, "Pt 5d": {"electrons_per_atom": 8.6, "centre_eV": -1.47, "lower_mark_eV": -4.7, "upper_mark_eV": 0.0}, "C 2p": {"electrons_per_atom": 2.6, "centre_eV": -6.06, "lower_mark_eV": -9.7, "upper_mark_eV": -2.6}, "Cl 3p": {"electrons_per_atom": 5.5, "centre_eV": -2.63, "lower_mark_eV": -4.7, "upper_mark_eV": -0.8}}, "shares_within_0.3_eV_of_the_valence_band_top_percent": {"Pt 5d": 62, "Cl 3p": 36, "C 2p": 1, "the rest": 1}, "shares_within_0.3_eV_of_the_conduction_band_bottom_percent": {"C 2p": 71, "N 2p": 24, "Cl 3p": 1, "Pt 5d": 1, "the rest": 3}, "shares_of_the_highest_filled_state_percent": {"Pt 5d": 62, "Cl 3p": 37, "the rest": 1}, "shares_of_the_lowest_empty_state_percent": {"C 2p": 69, "N 2p": 27, "Pt 5d": 1, "Cl 3p": 1, "the rest": 3}}, "structure": {"cell": {"a": 10.11, "b": 11.696, "c": 6.72, "beta": 129.63}, "sites": [["N", "4i", 0.2853, 0, 0.8401], ["H", "4i", 0.2193, 0, 0.6436], ["H", "8j", 0.0542, 0.315, 0.6833], ["H", "8j", 0.208, 0.3236, 0.1532], ["Pt", "2a", 0, 0, 0], ["C", "4i", 0.4557, 0, 0.3607], ["C", "8j", 0.0879, 0.3975, 0.7759], ["C", "8j", 0.1739, 0.3996, 0.0373], ["Cl", "8j", 0.1131, 0.1394, 0.3129]], "relaxed_in": "r²SCAN+rVV10", "starting_structure": "a measured one from the Crystallography Open Database"}, "ground_state": {"method": "r²SCAN+rVV10", "program": "our DFT code", "energy_above_hull_meV_per_atom": 188, "magnetic_order": "none"}, "notes_on_the_results": {"notes": ["What a shell has below the lowest energy that is counted, as in the 2s bands of N, O and F, is left out, so its count can be short. That limit may run through a band here, so the marks and centres of N 2p and H 1s may depend on it.", "The remaining notes are on the crystal's structure and ground state.", "In our tests on crystals of molecules, so narrow a gap in r²SCAN+rVV10 was typically 25 to 40% narrower than HSE06's."]}, "run_times": {"this_property": ["Our DFT code, r²SCAN+rVV10 single point with density of states (27 atoms, 80 k-points, 891-point k-mesh for the density of states): 36 s on 16 vCPUs (AMD EPYC)."]}}